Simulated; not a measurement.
{"formula": "Co3AuSb12", "space_group": "R-3", "property": "relaxed structure and formation energy", "method": {"name": "r²SCAN+rVV10", "program": "dft", "known_error": "On compounds with a large volume per atom in our tests, it missed measured formation enthalpies by 0.06 eV per atom and volumes by 1.7% on average. Its competing phases and elements may have used any of our builds. Put on one zero, their energies agreed within 0.13 meV per atom in nine of ten, but about one magnetic run in fifty ended in another state."}, "notes": ["A learned potential took the relaxation's first steps, and DFT finished it. No distortion of lower symmetry was looked for, except any that an order of spins or orbitals brings, so the crystal may be unstable against one.", "The values with spin–orbit coupling rest on a further run, with no atom moved and the spins started along c. All the others leave it out.", "The hull is built from a list of measured and predicted phases of these elements, in the same method. Most of those were relaxed by a learned potential and then loosely by DFT, which in a few left the potential's cell as it was.", "In our tests the cohesive energies of 22 transition metals missed by 0.4 eV per atom on average, and a compound carries its elements' errors in proportion.", "The states at the Fermi level are averaged over about 0.1 eV.", "A label such as Sb1 counts that element's sites, in the structure's order.", "Our list of phases has no other structure of this formula, so none was compared.", "r²SCAN puts the magnetic metals Cr, Fe and Co too low in energy beside many of their compounds, so one that has been made can seem unstable, most of all where that element is among its competing phases. In our tests, the formation energies of CoSb, Co₂P, Zr₂Co, HfCo₂, FeGe, FeSi and Cr₃Si lay about 0.1 to 0.2 eV per atom above measured ones, but those of Pt's alloys with Cr or Fe (CrPt₃, FePt, FePt₃ and Fe₃Pt) lay about as far below."], "caution": "Some of these results are doubtful; see the notes after them.", "values": {"formation_energy_eV_per_atom": -0.076, "energy_above_hull_meV_per_atom": 49, "cohesive_energy_eV_per_atom": 3.35, "band_gap_eV": 0.0, "states_at_fermi_level_per_eV_per_atom": 0.44, "unenhanced_sommerfeld_coefficient_mJ_per_K2_per_mol_of_atoms": 1.03, "density_g_per_cm3": 7.84, "volume_Å3_per_atom": 24.3, "magnetic_order": "ferromagnetic", "kind_of_order_is_decided_in_this_method": false, "net_moment_μB_per_formula_unit": 0.99, "formation_energy_with_spin_orbit_eV_per_atom": -0.076, "band_gap_with_spin_orbit_eV": 0.0, "states_at_fermi_level_with_spin_orbit_per_eV_per_atom": 0.44, "dimensions_of_bonding": 3, "is_polar": false, "nearest_neighbours_Å": {"Co–Sb": 2.5, "Au–Sb": 2.73}, "neighbours": {"Co": "6 Sb (2 at 2.50, 2 at 2.55 and 2 at 2.56 Å) [octahedron, angles 82 to 98°]", "Au": "6 Sb at 2.73 Å [octahedron, angles 84 to 96°]", "Sb1": "1 Co at 2.50 Å, 1 Au at 2.73 Å and 2 Sb at 2.88 and 2.98 Å", "Sb2": "2 Co at 2.55 and 2.56 Å (128° apart) and 2 Sb at 2.88 and 2.98 Å"}, "lowest_mixture_of_other_formulas": [{"formula": "CoSb3", "space_group": "Im-3", "share_of_atoms": 0.75, "formation_energy_eV_per_atom": -0.152, "structure_is_from": "the Materials Project"}, {"formula": "AuSb2", "space_group": "Pa-3", "share_of_atoms": 0.188, "formation_energy_eV_per_atom": -0.055, "structure_is_from": "the Materials Project"}, {"formula": "Sb", "share_of_atoms": 0.062}], "energy_above_that_mixture_meV_per_atom": 49}, "structure": {"cell": {"a": 13.046, "c": 7.914}, "sites": [["Co", "9d", 0.5, 0, 0.5], ["Au", "3b", 0, 0, 0.5], ["Sb", "18f", 0.0073, 0.1833, 0.3224], ["Sb", "18f", 0.0572, 0.7836, 0.115]], "relaxed_in": "r²SCAN+rVV10", "before_relaxation": {"source": "a calculated one, made by putting other elements into a structure from the Materials Project or the Crystallography Open Database and relaxing it with the learned potential PET-OMat", "space_group": "R-3", "cell": {"a": 13.18, "c": 8.01}, "sites": [["Co", "9d", 0.5, 0, 0.5], ["Au", "3b", 0, 0, 0.5], ["Sb", "18f", 0.0072, 0.1842, 0.3234], ["Sb", "18f", 0.0568, 0.7833, 0.1142]]}}, "notes_on_the_results": {"notes": ["The formation energy is relative to ferromagnetic fcc Co (lower in r²SCAN+rVV10 than its usual form), fcc Au and rhombohedral Sb.", "The magnetic order is undecided, since the lowest states are too close to rank with confidence. DFT often gives a metal weak moments that the real one lacks, so this one's may not be real."]}, "run_times": {"relaxation_and_ground_state": ["The learned potential PET-OMat, first guess at the structure, which DFT may not use (16 atoms): 7 s on 4 vCPUs (Intel Xeon).", "r²SCAN+rVV10 single point (16 atoms, 3×3×3 k-mesh, spin-polarised): 36 s on 4 vCPUs (Intel Xeon).", "r²SCAN+rVV10 single point, 8 runs: from 10 s (16 atoms, 112 k-points, light settings) to 6.9 min (32 atoms, 56 k-points, spin-polarised, light settings) on 16 vCPUs, summing to 8.9 min.", "r²SCAN+rVV10 relaxation (16 atoms, 5×5×5 k-mesh, spin-polarised, 7 steps): 59 s on 16 vCPUs (Intel Xeon).", "r²SCAN+rVV10 single point, 3 runs (32 atoms, spin-polarised, light settings): from 1.9 min (54 k-points) to 6.7 min (64 k-points) on 16 vCPUs, summing to 12 min.", "r²SCAN+rVV10 single point with band energies (16 atoms, 256 k-points, bands at 107 k-points, spin-polarised): 42 s on 16 vCPUs (AMD EPYC).", "r²SCAN+rVV10 single point with density of states (16 atoms, 4×4×4 k-mesh, 8×8×8 k-mesh for the density of states, spin-polarised): 28 s on 16 vCPUs (AMD EPYC).", "r²SCAN+rVV10+SOC single point with density of states (16 atoms, 4×4×4 k-mesh, 8×8×8 k-mesh for the density of states): 91 s on 16 vCPUs (AMD EPYC).", "Together these used 6.6 vCPU-hours."]}}